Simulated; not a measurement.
{"title": "The residual resistivity of AuAl (space group P2_1/m) with vacancies on sites of Al, 6.0 for each 100 of all its sites, which is 12% of its Al sites", "composition, at.%": {"Al": 46.8, "Au": 53.2}, "the perfect crystal": "AuAl (space group P2_1/m), P2_1/m (11)", "series": ["The residual resistivity of AuAl (space group P2_1/m) with vacancies on sites of Al", "The residual resistivity of AuAl (space group P2_1/m) with defects, about 6 for each 100 of all the crystal's sites", "The residual resistivity of aluminides with vacancies on sites of Al, about 6 for each 100 of all the crystal's sites"], "method": "The Kubo–Greenwood formula, summed by our own script on the levels and velocities of plane-wave PAW DFT in VASP 6.6.1, in r²SCAN, PBEsol and LDA, all on structures that PBEsol relaxed at 400 eV on 2×2×2 k-points. Each method has one self-consistent run on each cell, on 8 other inequivalent k-points, at 400 eV, with a Gaussian smearing of 0.1 eV and the PBE PAW datasets Al and Au. The runs have no spin, and no moments were tried. A periodic cell conducts perfectly by itself, so each one's conductivity, as a mean over directions, was summed with an added scattering rate η of 0.1 to 0.5 eV (a Lorentzian's half width), and fitted to 1/(ρ + aη) + cη. The result is the cells' mean ρ, and the extrapolation is our own. The atoms are at rest, so it leaves out phonons, as well as grain boundaries, surfaces, spin–orbit coupling and localisation beyond the cell.", "structures found by": "Three supercells of different shapes each had 100 Al and 100 Au sites. In each, 12 random Al atoms were taken out. Each cell was shaken and relaxed on the learned potential PET-MAD, and PBEsol then relaxed its atoms and its cell. The disorder is frozen in, and wasn't annealed. We didn't calculate whether the crystal would hold so much, or would hold it in this form, so a real film may instead have other defects, clusters or a second phase.", "our tests": "We compared about 680 of our results with about 3 defects for each 100 sites, in PBEsol, with the dilute limit by another method and program, which they needn't match exactly. In hosts with ample carriers, about 530 defects with no spin gave a median of 0.99 times that limit, with four fifths between 0.78 and 1.22 times, and all between 0.3 and 2.5. Another 70 weak scatterers, whose limit is under 5 µΩ·cm, gave 0.8 to 2.3 times, and 34 that were run with spin 0.2 to 1.9. In semimetals and other hosts with few carriers, 46 gave 0.1 to 3.3 times. That leaves out the cases that we call unresolved and ten whose guests lay in another place, and no larger amount was compared. The functionals share these errors, so their spread is no bound on them.", "lab check": "This method narrowly passed its lab check on crystals. r²SCAN (or PBEsol, for three with moments) was off by a factor of 1.32 on average, where our limit for passing is 1.35, against the measured residual resistivities of 21 crystals with 2 to 26% of vacancies or solutes. It gave 0.6 to 1.3 times the measured value, but 3.5 times for one nitride whose perfect crystal is unstable. It put in the right order all ten pairs that differ only in amount, and whose measured values differ by over 20%. None had interstitials or exchanged atoms, and none was of NiAl, TiN, Ru, Mo, Rh or Ir.", "doubts": ["Some of these results are doubtful; see the notes after them."], "results": {"r²SCAN": {"the residual resistivity, in µΩ·cm": 45.8, "the same from each cell alone, µΩ·cm": [48.7, 43.4, 45.4], "the same from η of 0.2 to 0.6 eV, µΩ·cm": 49.2, "the same for the perfect crystal, which should give zero, µΩ·cm": 0.6, "states at the Fermi level, per eV and atom": 0.24, "the perfect crystal's states there": 0.23}, "PBEsol": {"the residual resistivity, in µΩ·cm": 42.4, "the same from each cell alone, µΩ·cm": [44.4, 40.3, 42.7], "the same from η of 0.2 to 0.6 eV, µΩ·cm": 45.4, "the same for the perfect crystal, which should give zero, µΩ·cm": 0.7, "states at the Fermi level, per eV and atom": 0.26, "the perfect crystal's states there": 0.24}, "LDA": {"the residual resistivity, in µΩ·cm": 42.2, "the same from each cell alone, µΩ·cm": [44.2, 40.0, 42.3], "the same from η of 0.2 to 0.6 eV, µΩ·cm": 45.1, "the same for the perfect crystal, which should give zero, µΩ·cm": 0.7, "states at the Fermi level, per eV and atom": 0.26, "the perfect crystal's states there": 0.24}}, "the methods' range, as % of their mean": 8, "the resistivity over the number of defects for each 100 of all the sites, µΩ·cm": {"r²SCAN": 7.6, "PBEsol": 7.1, "LDA": 7.0}, "each element's rough share of the states at the Fermi level within the atoms' spheres, in r²SCAN, %": {"Al": 23, "Au": 77}, "the relaxed cells, in PBEsol": {"density, g/cm³": 11.2, "the perfect crystal's density, g/cm³": 11.0, "swelling over the perfect crystal with as many sites, % by volume (unsure by 0.5 points or more)": -3.3, "rms move of the atoms from their sites, Å": 0.17, "shortest and typical distance from an atom of the first element to the nearest of the second, Å": {"Al–Al": [2.78, 2.89], "Al–Au": [2.48, 2.55], "Au–Au": [2.76, 2.9]}}, "the first cell": {"vectors, Å": [[-6.616, -3.474, 11.867], [-6.336, 13.883, -0.111], [-12.511, -6.93, -6.185]], "atoms, Å": [["Al", -6.72, -0.76, -0.99], ["Al", -12.01, -2.59, -5.13], ["Al", -9.88, -2.47, -2.19], ["Al", -6.76, 2.49, -1.18], ["Al", -18.68, -2.55, 6.76], ["Al", -15.56, -0.92, 7.65], ["Al", -9.95, 0.81, -2.21], ["Al", -13.29, 2.65, 4.75], ["Al", -18.55, 0.97, 0.9], ["Al", -15.43, 2.71, 1.77], ["Al", -16.42, 0.93, 3.87], ["Al", -6.74, 6.01, -1.14], ["Al", -18.6, 0.98, 6.71], ["Al", -9.88, 4.59, -2.26], ["Al", -13.19, 6.19, 4.78], ["Al", -18.78, 4.37, 0.88], ["Al", -15.62, 6.07, 1.73], ["Al", -16.34, 4.37, 3.99], ["Al", -13.48, 6.08, 10.36], ["Al", -18.74, 4.33, 6.43], ["Al", -15.47, 6.01, 7.88], ["Al", -13.08, 9.49, 4.64], ["Al", -12.28, -6.17, 0.87], ["Al", -9.09, -4.39, 1.75], ["Al", -16.34, 7.85, 3.94], ["Al", -13.42, 9.59, 10.72], ["Al", -12.43, -6.14, 6.92], ["Al", -16.63, 7.8, 9.76], ["Al", -6.79, -0.87, 4.66], ["Al", -12.29, -2.61, 0.84], ["Al", -9.09, -0.91, 1.75], ["Al", -10.0, -2.72, 3.92], ["Al", -7.11, -0.98, 10.75], ["Al", -12.48, -2.66, 6.88], ["Al", -9.2, -0.98, 7.76], ["Al", -10.06, -2.77, 9.79], ["Al", -6.9, 2.54, 4.76], ["Al", -12.2, 0.91, 0.88], ["Al", -9.17, 2.69, 1.77], ["Al", -10.07, 0.86, 3.88], ["Al", -19.53, -4.37, 4.63], ["Al", -12.34, 0.81, 6.83], ["Al", -9.21, 2.53, 7.73], ["Al", -10.16, 0.74, 9.97], ["Al", -6.89, 6.16, 4.85], ["Al", -12.15, 4.55, 0.82], ["Al", -9.17, 6.18, 1.65], ["Al", -10.09, 4.5, 3.89], ["Al", -19.56, -0.79, 4.57], ["Al", -12.3, 4.36, 6.98], ["Al", -8.94, 6.24, 7.85], ["Al", -10.14, 4.3, 9.78], ["Al", -19.44, 2.67, -1.37], ["Al", -9.23, 9.53, 1.73], ["Al", -10.04, 7.94, 3.94], ["Al", -12.36, 7.92, 6.91], ["Al", -22.54, 1.12, 3.58], ["Al", -19.53, 5.98, -1.44], ["Al", -5.74, -2.66, 0.95], ["Al", -2.92, -0.91, 2.15], ["Al", -5.88, -2.51, 6.89], ["Al", -15.33, -7.93, 1.68], ["Al", -22.57, 4.27, 3.63], ["Al", -13.16, -4.36, -1.27], ["Al", -2.9, 2.42, 2.02], ["Al", -13.18, -4.41, 4.76], ["Al", -5.95, 0.75, 6.96], ["Al", -15.47, -4.38, 1.72], ["Al", -16.3, -6.0, 3.86], ["Al", -13.23, -0.85, -1.29], ["Al", -5.85, 4.21, 0.99], ["Al", -15.28, -0.84, -4.26], ["Al", -16.39, -2.68, -2.22], ["Al", -13.3, -0.97], ["Al", -18.49, -2.68, 0.73], ["Al", -15.43, -1.0, 1.88], ["Al", -13.15, 2.65, -1.23], ["Al", -5.95, 7.89, 0.86], ["Al", -15.33, 2.68, -4.46], ["Al", -16.22, 0.91, -2.13], ["Al", -13.05, 6.2, -1.33], ["Al", -5.91, 11.2, 0.89], ["Al", -15.28, 6.09, -4.32], ["Al", -16.18, 4.3, -2.23], ["Al", -13.08, 9.41, -1.25], ["Al", -12.07, -6.05, -5.08], ["Al", -8.93, -4.24, -4.24], ["Al", -16.24, 7.81, -2.22], ["Au", -10.75, -0.88, -0.27], ["Au", -14.82, -5.94, 5.95], ["Au", -11.56, -0.86, -3.23], ["Au", -7.47, -2.51, -2.97], ["Au", -10.73, 2.69, -0.31], ["Au", -14.83, -2.7, 5.78], ["Au", -11.41, 2.7, -3.22], ["Au", -14.16, -2.71, 8.84], ["Au", -16.88, 2.64, 5.94], ["Au", -14.68, 0.89, -0.05], ["Au", -17.82, 2.73, 2.77], ["Au", -13.92, 0.88, 2.85], ["Au", -10.68, 6.32, -0.43], ["Au", -14.73, 0.83, 5.86], ["Au", -11.4, 6.32, -3.3], ["Au", -14.07, 0.91, 8.78], ["Au", -17.05, 6.15, 5.83], ["Au", -14.62, 4.45, -0.14], ["Au", -17.92, 6.1, 2.9], ["Au", -13.9, 4.47, 2.84], ["Au", -10.69, 9.37, -0.41], ["Au", -14.67, 4.42, 5.95], ["Au", -17.97, 5.88, 8.61], ["Au", -14.14, 4.04, 8.77], ["Au", -10.77, -4.33, 5.97], ["Au", -14.74, 7.74, -0.17], ["Au", -11.51, -4.41, 2.73], ["Au", -13.99, 7.72, 2.76], ["Au", -4.32, -0.79, -0.1], ["Au", -14.73, 7.94, 5.95], ["Au", -11.79, -4.34, 8.79], ["Au", -14.2, 8.04, 8.78], ["Au", -10.83, -0.97, 5.74], ["Au", -8.29, -2.63, -0.11], ["Au", -11.54, -0.91, 2.77], ["Au", -7.54, -2.67, 2.87], ["Au", -4.4, 2.37, -0.12], ["Au", -8.32, -2.65, 5.88], ["Au", -11.66, -0.95, 8.74], ["Au", -7.75, -2.79, 8.75], ["Au", -10.81, 2.62, 5.71], ["Au", -8.44, 0.9, -0.1], ["Au", -11.58, 2.69, 2.77], ["Au", -7.7, 0.92, 2.82], ["Au", -4.35, 6.07, -0.12], ["Au", -8.42, 0.76, 5.89], ["Au", -11.64, 2.49, 8.75], ["Au", -7.71, 0.81, 8.9], ["Au", -10.75, 6.13, 5.85], ["Au", -8.32, 4.28, -0.13], ["Au", -11.55, 6.24, 2.7], ["Au", -7.63, 4.44, 2.91], ["Au", -10.98, 6.08, 11.53], ["Au", -8.41, 4.34, 5.89], ["Au", -11.49, 6.21, 8.69], ["Au", -20.19, -2.65, 2.71], ["Au", -10.75, 9.55, 5.85], ["Au", -8.31, 7.85, -0.27], ["Au", -11.66, 9.3, 2.49], ["Au", -7.61, 7.84, 2.89], ["Au", -23.51, 2.59, 5.54], ["Au", -8.41, 7.9, 5.96], ["Au", -11.72, 9.62, 8.75], ["Au", -20.13, 1.2, 2.91], ["Au", -4.41, -0.82, 5.64], ["Au", -8.33, 11.25, -0.09], ["Au", -5.37, -0.6, 2.56], ["Au", -7.61, 11.2, 2.82], ["Au", -17.14, -7.84, 5.6], ["Au", -21.08, 4.32, -0.38], ["Au", -17.81, -7.82, 2.71], ["Au", -20.15, 4.31, 3.03], ["Au", -17.0, -4.46, -0.41], ["Au", -1.99, 0.84, 0.14], ["Au", -5.29, 2.39, 2.76], ["Au", -13.75, -6.11, -3.14], ["Au", -17.16, -4.26, 5.68], ["Au", -14.68, -6.1, -0.26], ["Au", -17.85, -4.32, 2.67], ["Au", -13.91, -6.11, 2.88], ["Au", -17.01, -0.82, -0.25], ["Au", -14.48, -2.65, -6.08], ["Au", -5.24, 6.11, 2.82], ["Au", -13.86, -2.69, -3.19], ["Au", -17.12, -0.92, 5.58], ["Au", -14.73, -2.61, -0.18], ["Au", -17.84, -0.96, 2.67], ["Au", -13.86, -2.73, 2.84], ["Au", -17.04, 2.72, -0.28], ["Au", -21.1, -2.59, 5.67], ["Au", -17.73, 2.58, -3.35], ["Au", -13.82, 0.98, -3.18], ["Au", -17.13, 5.97, -0.38], ["Au", -21.01, 1.03, 5.67], ["Au", -17.72, 6.03, -3.34], ["Au", -13.77, 4.33, -3.2], ["Au", -10.74, -4.33, -0.26], ["Au", -21.12, 4.33, 5.73], ["Au", -11.4, -4.29, -3.2], ["Au", -13.8, 7.88, -3.25]]}, "notes_on_the_results": {"doubts": ["Even with no defects, the shaken crystal's atoms ended 0.04 Å (rms) from the sites that another functional gave, so the host is unstable, or its structure depends on the functional. Its own distortion is in these values and in the perfect crystal's.", "A cell changed its shape by 5%, which a film's surroundings might not allow."]}, "run_times": ["relaxations with the learned potential PET-MAD, and not DFT, 4 runs (188 to 200 atoms): 34 to 1,520 s each on 4 vCPUs (AMD EPYC).", "PBEsol relaxation, in VASP, 4 runs (188 to 200 atoms): 2,422 to 5,026 s each on 32 vCPUs (AMD EPYC).", "r²SCAN single point with optical matrix elements, in VASP, 6 runs (188 to 200 atoms): 1,342 to 2,252 s each on 32 vCPUs (AMD EPYC, Intel Xeon).", "PBEsol single point with optical matrix elements, in VASP, 6 runs (188 to 200 atoms): 1,072 to 1,933 s each on 32 vCPUs (AMD EPYC, Intel Xeon).", "LDA single point with optical matrix elements, in VASP, 6 runs (188 to 200 atoms): 1,351 to 1,805 s each on 32 vCPUs (AMD EPYC)."]}